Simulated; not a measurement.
{"formula": "C26H34Br4Ru2", "space_group": "P-1", "property": "band gap", "method": {"name": "HSE06, without phonons or spin–orbit coupling, but for the values that name the coupling", "program": "dft", "known_error": ""}, "notes": ["If this gap lies between the filled and the empty d levels of Ru, excitations within that shell can absorb light far below it.", "Coordinates of k are in the reciprocal axes of the conventional cell."], "structure": {"cell": {"a": 8.328, "b": 8.542, "c": 9.802, "alpha": 103.05, "beta": 97.34, "gamma": 99.91}, "sites": [["Ru", "2i", 0.2116, 0.0993, 0.119], ["C", "2i", 0.0123, 0.6003, 0.4059], ["C", "2i", 0.1065, 0.5453, 0.6306], ["C", "2i", 0.1184, 0.6453, 0.5365], ["C", "2i", 0.2184, 0.3625, 0.1709], ["C", "2i", 0.2435, 0.0802, 0.4984], ["C", "2i", 0.2444, 0.3082, 0.2974], ["C", "2i", 0.2836, 0.3779, 0.9299], ["C", "2i", 0.3167, 0.3278, 0.0653], ["C", "2i", 0.3705, 0.2215, 0.3239], ["C", "2i", 0.4001, 0.1686, 0.4598], ["C", "2i", 0.4424, 0.2366, 0.0887], ["C", "2i", 0.4684, 0.1857, 0.2157], ["C", "2i", 0.4863, 0.3195, 0.5802], ["H", "2i", 0.0241, 0.6782, 0.3327], ["H", "2i", 0.1144, 0.4195, 0.1502], ["H", "2i", 0.1877, 0.5829, 0.7333], ["H", "2i", 0.1535, 0.1589, 0.5139], ["H", "2i", 0.1508, 0.3652, 0.8966], ["H", "2i", 0.185, 0.9687, 0.4159], ["H", "2i", 0.1587, 0.325, 0.371], ["H", "2i", 0.2092, 0.7597, 0.5654], ["H", "2i", 0.2741, 0.0482, 0.5991], ["H", "2i", 0.3422, 0.5075, 0.948], ["H", "2i", 0.3327, 0.3051, 0.8449], ["H", "2i", 0.4015, 0.4025, 0.6045], ["H", "2i", 0.4053, 0.6123, 0.4482], ["H", "2i", 0.4848, 0.0839, 0.4436], ["H", "2i", 0.4434, 0.8926, 0.7737], ["H", "2i", 0.4723, 0.718, 0.3241], ["H", "2i", 0.5131, 0.1996, 0.0056], ["Br", "2i", 0.0947, 0.9739, 0.8525], ["Br", "2i", 0.2299, 0.8069, 0.1332]], "relaxed_in": "r²SCAN+rVV10", "starting_structure": "a measured one from the Crystallography Open Database"}, "values": {"band_gap_eV": 3.4, "gap_type": "indirect", "valence_top_at": "zone-boundary point k = (0, 0, 0.5)", "conduction_bottom_at": "zone-boundary point k = (0.5, −0.5, 0.5)", "least_direct_gap_eV": 3.47, "least_direct_gap_at": "zone-boundary point k = (0.5, −0.5, 0.5)", "band_gap_with_spin_orbit_eV": 3.36}, "ground_state": {"method": "r²SCAN+rVV10", "program": "dft", "energy_above_hull_meV_per_atom": 81, "band_gap_eV": 2.31, "magnetic_order": "none"}, "notes_on_the_results": {"notes": ["The gap with spin–orbit coupling is HSE06's, less the 0.04 eV that the coupling takes from the gap in r²SCAN on this structure.", "The remaining notes are on the crystal's structure and ground state.", "Its volume ends 6% smaller than in the measured structure from which it began. The calculation leaves out thermal and zero-point expansion."]}, "run_times": {"this_property": ["HSE06 single point with band energies (66 atoms, 18 k-points, bands at 6 k-points): 34 s on 32 vCPUs (Intel Xeon).", "r²SCAN single point, 2 runs (66 atoms): 17 s (72 k-points) and 18 s (18 k-points) on 16 vCPUs.", "r²SCAN single point with band energies, 3 runs (66 atoms, 18 k-points): from 15 s (bands at 30 k-points) to 18 s (bands at 98 k-points) on 16 vCPUs, summing to 49 s.", "r²SCAN+SOC single point with band energies (66 atoms, 18 k-points, with a search for the band edges over many further k-points): 29 s on 16 vCPUs (AMD EPYC).", "Together these used 48 vCPU-minutes.", "Of these, the runs added for a study of the band edges with spin–orbit coupling (methods run: r²SCAN, r²SCAN+SOC) used 30 vCPU-minutes.", "A calculation may also rest on runs that weren't added for it."]}}